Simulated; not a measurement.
{"formula": "CsCdP3O9", "space_group": "Pnma", "property": "relaxed structure and formation energy", "method": {"name": "r²SCAN", "program": "dft", "known_error": "On oxides and halides in our tests, it missed measured formation enthalpies by 0.07 eV per atom and volumes by 1% on average. Its competing phases and elements may have used any of our builds. Put on one zero, their energies agreed within 0.13 meV per atom in nine of ten, but about one magnetic run in fifty ended in another state."}, "notes": ["A learned potential took the relaxation's first steps, and DFT finished it. No distortion of lower symmetry was looked for, except any that an order of spins or orbitals brings, so the crystal may be unstable against one.", "The hull is built from a list of measured and predicted phases of these elements, in the same method. Most of those were relaxed by a learned potential and then loosely by DFT, which in a few left the potential's cell as it was.", "A label such as P1 counts that element's sites, in the structure's order.", "The formation energy is relative to bcc Cs, hcp Cd, black P (measured enthalpies usually start from red P or else from white P, which lies higher) and O₂ molecules.", "Our list of phases has no other structure of this formula, so none was compared.", "The gap in r²SCAN is typically 20 to 30% too narrow, by our tests."], "values": {"formation_energy_eV_per_atom": -2.289, "energy_above_hull_meV_per_atom": 0, "cohesive_energy_eV_per_atom": 4.97, "band_gap_eV": 5.27, "gap_is_direct": false, "least_direct_gap_eV": 5.42, "density_g_per_cm3": 3.48, "volume_Å3_per_atom": 16.43, "magnetic_order": "none", "dimensions_of_bonding": 3, "is_polar": false, "nearest_neighbours_Å": {"P–O": 1.47, "Cd–O": 2.24, "Cs–O": 3.13}, "neighbours": {"Cs": "11 O at 3.13 to 3.59 Å [2 more O at 3.78 Å]", "Cd": "6 O at 2.24 to 2.31 Å [CdO₆ octahedron, angles 83 to 103°]", "P1 and P2": "4 O at 1.47 to 1.62 Å", "O1": "1 P at 1.47 Å and 1 Cd at 2.24 Å (P–O–Cd 164°)", "O2": "2 P at 1.62 Å (135° apart) and 2 Cs at 3.34 and 3.41 Å", "O3 and O5": "1 P at 1.48 to 1.49 Å, 1 Cd at 2.27 to 2.31 Å (P–O–Cd 136 to 146°) and 1 Cs at 3.15 Å", "O4": "1 P at 1.49 Å, 1 Cd at 2.30 Å (P–O–Cd 138°) and 2 Cs at 3.13 and 3.25 Å", "O6": "2 P at 1.61 and 1.62 Å (126° apart) and 1 Cs at 3.59 Å"}, "shortest_distances_of_other_pairs_Å": {"Cs–P": 3.92}, "lowest_mixture_of_other_formulas": [{"formula": "CdP2O6", "space_group": "Pbca", "share_of_atoms": 0.643, "formation_energy_eV_per_atom": -2.176, "structure_is_from": "the Materials Project"}, {"formula": "CsPO3", "space_group": "P2_1/c", "share_of_atoms": 0.357, "formation_energy_eV_per_atom": -2.452, "structure_is_from": "the Materials Project"}], "energy_above_that_mixture_meV_per_atom": -14}, "measured": ["Measured at an unlisted temperature: a = 9.530 Å, b = 7.508 Å and c = 12.684 Å (Averbuch-Pouchot and Durif, Acta Crystallographica B, 1977; COD 1007015). The relaxed volume is 1.4% larger. In the measured cell, the relaxed fractional coordinates put every atom within 0.04 Å of its measured place.", "Measured: volume 16.21 Å³/atom (diffraction)."], "structure": {"cell": {"a": 9.622, "b": 7.533, "c": 12.69}, "sites": [["Cs", "4c", 0.1141, 0.25, 0.0838], ["Cd", "4c", 0.4857, 0.25, 0.7212], ["P", "4c", 0.2042, 0.25, 0.5412], ["P", "8d", 0.2479, 0.0517, 0.3506], ["O", "4c", 0.0966, 0.25, 0.6237], ["O", "4c", 0.293, 0.25, 0.3159], ["O", "4c", 0.3553, 0.25, 0.5681], ["O", "8d", 0.121, 0.049, 0.8679], ["O", "8d", 0.1431, 0.5143, 0.2744], ["O", "8d", 0.1735, 0.0852, 0.4624]], "relaxed_in": "r²SCAN", "before_relaxation": {"source": "a measured one from the Crystallography Open Database", "space_group": "Pnma", "cell": {"a": 9.53, "b": 7.508, "c": 12.684}, "sites": [["Cs", "4c", 0.1175, 0.25, 0.0832], ["Cd", "4c", 0.4857, 0.25, 0.7211], ["P", "4c", 0.202, 0.25, 0.5412], ["P", "8d", 0.2466, 0.0519, 0.3512], ["O", "4c", 0.0941, 0.25, 0.6235], ["O", "4c", 0.2932, 0.25, 0.318], ["O", "4c", 0.3544, 0.25, 0.5685], ["O", "8d", 0.1235, 0.0493, 0.8686], ["O", "8d", 0.1423, 0.5126, 0.2751], ["O", "8d", 0.172, 0.0858, 0.4624]]}}, "notes_on_the_results": {"notes": ["Through its 6 O, Cd shares corners with 6 P. Through its 4 O, each P shares corners with 2 Cd and 2 P (P–O–P 126 to 135°). That count leaves out Cs.", "The relaxed crystal is itself among the listed phases, one from the Materials Project, and the Materials Project or the COD lists a sample in its space group.", "No moments survive from a start with parallel spins.", "The band gap is indirect, from the zone-boundary point k = (0, 0.5, 0.5) to Γ. The least direct gap lies at Γ. Here k is in the reciprocal axes of the conventional cell."]}, "run_times": {"relaxation_and_ground_state": ["The learned potential PET-MAD, first guess at the structure, which DFT may not use (56 atoms): 18 s on 4 vCPUs (AMD EPYC).", "r²SCAN single point, 2 runs (56 atoms): 21 s (12 k-points, spin-polarised) and 23 s (54 k-points) on 16 vCPUs (AMD EPYC).", "r²SCAN relaxation (56 atoms, 12 k-points, 7 steps): 24 s on 16 vCPUs (AMD EPYC).", "r²SCAN single point with band energies, 2 runs (56 atoms, 12 k-points): 20 s (bands at 15 k-points) and 37 s (bands at 48 k-points) on 16 vCPUs (AMD EPYC).", "Together these used 35 vCPU-minutes."]}}